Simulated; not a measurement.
{"material": "amorphous SiO₂/largely crystalline HfO₂ with an oxide layer of 75% Sn and 25% Al", "family": "dipole layers between amorphous silica and largely crystalline hafnia", "design": {"dopant": "Sn", "codopant": "Al", "share": 25}, "added_cations_1e14_per_cm2": {"Al": 1.81, "Sn": 5.44}, "method": "Learned potentials made this structure. NEP89 quenched the two films, and PET-MAD relaxed them, and then, with every mass set to 25 u, melted the middle of the stack at 5000 K, held it at 3200 K for 4.5 ps, cooled it to 1400 K in 9 ps and then to 100 K, and relaxed it. r²SCAN at 500 eV (PAW, Γ point, dipole correction) then relaxed it for up to 12 steps, towards 0.12 eV/Å. Atoms tagged 0 stayed where the potentials put them, and those tagged 2 moved as one body. The undoped stacks' and crystalline oxides' values were calculated beforehand in the DFT code, with the same PAW files. A threshold shift is the vacuum step of a blank, which is the same stack with a layer of HfO₂, less this stack's.", "check_against_measurements": "This method missed its check: for six elements, differences between mean shifts were 0.32 V off, where 0.25 was allowed and predicting no change gives 0.44. That supports a large change's direction, and not its size. The other quantities are unchecked. Measured with Al alone, in other stacks: +40 mV for each 10¹⁴/cm² (Suarez-Segovia et al., IEEE Electron Device Letters), and +0.12 V for 0.56 nm of its oxide (Zheng et al., IEEE Transactions on Electron Devices, 2022). No measured shift was compared for Sn.", "limits": "There is no silicon channel, gate metal or fixed charge, and the layer was put at the interface by hand. The potentials have no explicit long-range electrostatics. PET-MAD's energies favour large dipoles more than r²SCAN's do, so it probably exaggerates differences between layers. The slab's free faces can set its gap. The melt's height is fixed by an assumed volume for each oxide, which the added thickness mostly repeats.", "note": "This is one small glass. Its step scatters from glass to glass by 0.6 to 1.2 V, depending on the layer, so only the mean of many is a prediction. A state's shares are as the DFT code divides it among the atoms, and another division would give other shares.", "zero_of_the_shifts": "The blank only adds HfO₂ to HfO₂, which should shift nothing, yet its vacuum step lies 0.26 ± 0.05 V from that of the stack with no layer, for an unknown cause. So the zero of these shifts is unsure by about that much, and those from the blank were mostly more negative than the measured ones.", "threshold_shift_of_all_cells_V": {"mean": 0.015, "standard_error": 0.067, "cells": 117, "mean_from_the_stack_with_no_layer": 0.282}, "r2SCAN": {"vacuum_step_hafnia_less_silica_eV": -1.312, "slab_gap_eV": 2.891, "highest_filled_state_shares": {"Si": 0.0, "O": 0.94, "Hf": 0.04, "Sn": 0.01, "Al": 0.0}, "lowest_empty_state_shares": {"Si": 0.04, "O": 0.59, "Hf": 0.02, "Sn": 0.33, "Al": 0.02}, "threshold_shift_V": -0.381, "largest_force_left_eV_per_angstrom": 0.117, "dopants": {"Al": {"effective_coordination_number": 3.94, "oxygen_bond_angstrom": 1.757, "share_of_its_oxygens_on_Si": 0.5, "share_of_its_oxygens_on_Hf": 0.25}, "Sn": {"effective_coordination_number": 4.48, "oxygen_bond_angstrom": 1.99, "share_of_its_oxygens_on_Si": 0.5, "share_of_its_oxygens_on_Hf": 0.42}}, "Si_O_Si_bridges": 39, "oxygens_on_one_Si": 18, "O_O_bonds": 0}, "structure_from_the_learned_potentials": {"cell_angstrom": [10.5, 10.5, 29.0], "elements": "Si O O O O O Si O O O O O Si Si O Si O O O Si O O O Si O Si Si Si O O Si Si O Si Si Si O O O Si Si O Si O O Si O O O O O Si O Si O O O O Si O Si O Si O O O O O O O O O O O O O O O Hf Hf O O O O O Hf Hf Hf Hf O O O O O O O Hf O Hf Hf O Hf O Hf Hf O O O O O Hf O O O O O O Hf O O O Hf O O Hf Hf O Hf O O Hf O Hf Hf O Hf O O O O O O Hf Hf O Sn O O Sn O Sn O O O O Sn Al Al Sn Sn O O O O O O O", "tags": "11011111001111111000010010000111011000100000100000101010101000101110011111122212122121211121221121222221222111211212211212111112221221221112221111111111111111111111111", "positions_angstrom": [[9.732, 1.082, 11.622], [9.044, 4.19, 11.503], [5.498, 1.942, 7.744], [2.564, 6.332, 13.387], [7.022, 3.464, 13.67], [3.751, 7.861, 9.835], [2.554, 6.878, 9.378], [0.083, 2.204, 12.646], [8.62, 5.064, 6.645], [3.021, 6.167, 7.951], [2.722, 0.944, 12.252], [6.556, 4.78, 11.336], [5.028, 8.531, 10.518], [6.217, 4.645, 12.942], [9.101, 1.894, 16.217], [5.552, 1.024, 16.35], [5.692, 7.685, 11.752], [2.45, 4.68, 5.742], [6.457, 4.384, 7.974], [3.416, 8.642, 6.206], [3.221, 0.674, 7.384], [8.25, 5.551, 9.224], [1.993, 8.897, 7.002], [6.089, 3.212, 6.922], [0.349, 5.683, 16.378], [8.752, 9.887, 7.267], [2.376, 6.126, 6.436], [6.188, 8.374, 7.757], [5.011, 3.895, 5.919], [3.795, 1.592, 9.866], [1.554, 6.161, 12.167], [4.082, 0.964, 11.351], [9.232, 0.253, 5.967], [8.041, 5.25, 10.787], [10.12, 7.175, 16.375], [0.744, 7.982, 7.528], [3.233, 3.182, 7.737], [9.786, 8.64, 7.439], [1.144, 7.634, 9.057], [7.53, 5.58, 7.761], [8.826, 3.444, 6.546], [0.48, 1.343, 7.585], [0.002, 1.269, 6.025], [3.533, 9.895, 5.175], [2.26, 6.017, 10.695], [3.462, 3.5, 6.138], [7.404, 2.807, 6.075], [4.726, 8.61, 7.139], [8.807, 0.345, 8.586], [3.287, 2.171, 5.231], [7.857, 8.636, 13.068], [3.953, 1.818, 8.286], [10.24, 10.249, 14.151], [2.821, 0.724, 5.778], [0.931, 4.661, 12.263], [9.991, 2.781, 5.618], [5.227, 1.798, 12.104], [9.069, 2.975, 8.088], [7.144, 7.391, 12.375], [6.768, 6.92, 7.339], [9.789, 1.638, 8.645], [0.836, 6.633, 6.598], [10.126, 3.868, 12.677], [7.237, 9.408, 7.093], [4.612, 9.951, 11.128], [10.11, 1.812, 10.21], [8.202, 1.197, 12.132], [3.229, 7.18, 5.525], [1.272, 0.677, 5.264], [8.232, 6.762, 11.372], [0.521, 8.51, 16.347], [6.164, 8.616, 9.359], [1.529, 7.058, 18.245], [6.525, 4.139, 18.903], [3.675, 8.897, 20.229], [10.089, 5.424, 23.775], [2.032, 5.43, 23.815], [7.6, 3.681, 22.007], [2.332, 1.748, 17.393], [0.884, 0.174, 23.395], [6.455, 2.296, 16.782], [10.126, 3.673, 21.818], [2.033, 8.923, 23.815], [8.966, 5.562, 20.11], [4.833, 5.436, 23.756], [10.275, 0.213, 19.653], [3.464, 8.928, 22.28], [10.4, 3.499, 19.759], [2.044, 5.141, 17.664], [0.928, 9.018, 19.643], [4.835, 1.935, 23.758], [8.943, 8.742, 20.003], [10.126, 7.175, 21.819], [4.875, 7.18, 21.798], [1.014, 5.138, 19.505], [3.67, 1.9, 20.246], [8.717, 5.431, 22.303], [0.693, 0.173, 17.688], [8.716, 1.931, 22.302], [0.884, 7.176, 23.397], [7.602, 7.183, 22.007], [6.125, 0.184, 23.39], [4.834, 8.933, 23.754], [2.115, 8.936, 17.738], [0.885, 3.675, 23.397], [2.346, 0.176, 21.997], [4.874, 3.679, 21.802], [3.143, 0.127, 18.34], [6.065, 0.531, 14.844], [4.088, 5.478, 20.072], [6.126, 3.682, 23.39], [6.151, 9.161, 19.773], [9.288, 7.149, 17.862], [7.274, 5.433, 23.819], [8.94, 2.06, 20.233], [2.348, 3.679, 22.0], [10.089, 8.932, 23.774], [7.623, 9.005, 18.312], [6.224, 7.325, 15.747], [2.035, 1.925, 23.814], [9.193, 7.204, 15.017], [6.126, 7.183, 23.387], [6.668, 7.046, 18.567], [9.671, 4.139, 14.172], [4.959, 7.4, 19.717], [7.857, 5.472, 18.4], [3.999, 1.5, 16.28], [3.465, 1.928, 22.283], [7.276, 1.935, 23.825], [7.598, 0.185, 22.008], [4.721, 3.536, 19.661], [7.273, 8.934, 23.82], [3.464, 5.43, 22.282], [4.757, 0.154, 19.6], [2.345, 7.178, 21.995], [8.716, 8.934, 22.301], [6.051, 1.778, 19.575], [0.408, 7.306, 12.235], [3.318, 3.562, 18.15], [4.873, 0.181, 21.801], [10.093, 1.925, 23.771], [10.124, 0.172, 21.816], [10.497, 7.197, 19.681], [7.6, 2.139, 18.378], [0.983, 1.892, 19.486], [1.86, 1.759, 13.798], [8.406, 9.378, 16.515], [5.843, 10.389, 17.542], [9.856, 8.731, 13.012], [3.382, 5.659, 15.956], [9.954, 0.045, 16.079], [1.379, 1.157, 15.577], [10.224, 10.069, 11.557], [6.983, 6.106, 13.497], [2.348, 3.513, 14.389], [9.738, 3.808, 16.126], [7.6, 6.444, 15.19], [3.239, 4.984, 14.261], [6.718, 1.566, 13.343], [4.346, 7.452, 16.065], [8.042, 5.142, 16.318], [9.069, 3.693, 18.171], [3.968, 7.626, 18.002], [8.548, 0.344, 18.567], [4.734, 4.738, 13.423], [3.09, 8.896, 15.906], [1.0, 3.437, 17.161]]}, "structure_after_r2SCAN": {"cell_angstrom": [10.5, 10.5, 29.0], "elements": "Si O O O O O Si O O O O O Si Si O Si O O O Si O O O Si O Si Si Si O O Si Si O Si Si Si O O O Si Si O Si O O Si O O O O O Si O Si O O O O Si O Si O Si O O O O O O O O O O O O O O O Hf Hf O O O O O Hf Hf Hf Hf O O O O O O O Hf O Hf Hf O Hf O Hf Hf O O O O O Hf O O O O O O Hf O O O Hf O O Hf Hf O Hf O O Hf O Hf Hf O Hf O O O O O O Hf Hf O Sn O O Sn O Sn O O O O Sn Al Al Sn Sn O O O O O O O", "tags": "11011111001111111000010010000111011000100000100000101010101000101110011111122212122121211121221121222221222111211212211212111112221221221112221111111111111111111111111", "positions_angstrom": [[9.876, 1.132, 11.602], [9.2, 4.298, 11.421], [5.498, 1.942, 7.744], [2.695, 6.455, 13.324], [7.172, 3.56, 13.602], [3.785, 7.946, 9.816], [2.603, 6.936, 9.356], [0.228, 2.302, 12.582], [8.62, 5.064, 6.645], [3.021, 6.167, 7.951], [2.866, 1.0, 12.253], [6.699, 4.87, 11.286], [5.082, 8.567, 10.517], [6.401, 4.77, 12.894], [9.447, 2.126, 16.138], [5.804, 1.171, 16.223], [5.8, 7.734, 11.734], [2.45, 4.68, 5.742], [6.457, 4.384, 7.974], [3.416, 8.642, 6.206], [3.221, 0.674, 7.384], [8.326, 5.58, 9.163], [1.993, 8.897, 7.002], [6.089, 3.212, 6.922], [0.674, 5.906, 16.194], [8.752, 9.887, 7.267], [2.376, 6.126, 6.436], [6.188, 8.374, 7.757], [5.011, 3.895, 5.919], [3.823, 1.584, 9.854], [1.676, 6.235, 12.123], [4.199, 1.006, 11.325], [9.232, 0.253, 5.967], [8.171, 5.342, 10.731], [10.448, 7.398, 16.219], [0.744, 7.982, 7.528], [3.233, 3.182, 7.737], [9.786, 8.64, 7.439], [1.166, 7.649, 9.055], [7.53, 5.58, 7.761], [8.826, 3.444, 6.546], [0.48, 1.343, 7.585], [0.002, 1.269, 6.025], [3.533, 9.895, 5.175], [2.386, 6.056, 10.663], [3.462, 3.5, 6.138], [7.404, 2.807, 6.075], [4.726, 8.61, 7.139], [8.807, 0.345, 8.586], [3.287, 2.171, 5.231], [8.019, 8.743, 12.972], [3.953, 1.818, 8.286], [10.479, 10.418, 14.032], [2.821, 0.724, 5.778], [1.107, 4.713, 12.203], [9.991, 2.781, 5.618], [5.368, 1.889, 11.984], [9.069, 2.975, 8.088], [7.296, 7.504, 12.284], [6.768, 6.92, 7.339], [9.789, 1.638, 8.645], [0.836, 6.633, 6.598], [10.274, 3.961, 12.585], [7.237, 9.408, 7.093], [4.72, 9.988, 11.152], [10.192, 1.853, 10.176], [8.352, 1.264, 12.104], [3.229, 7.18, 5.525], [1.272, 0.677, 5.264], [8.349, 6.877, 11.248], [0.834, 8.737, 16.171], [6.201, 8.636, 9.348], [1.834, 7.292, 18.056], [6.844, 4.36, 18.694], [3.998, 9.12, 20.049], [10.441, 5.661, 23.603], [2.384, 5.667, 23.642], [7.952, 3.918, 21.834], [2.622, 1.987, 17.311], [1.236, 0.411, 23.223], [6.797, 2.397, 16.582], [10.479, 3.91, 21.645], [2.385, 9.16, 23.642], [9.294, 5.791, 19.953], [5.186, 5.673, 23.584], [10.574, 0.424, 19.495], [3.817, 9.165, 22.108], [10.742, 3.729, 19.596], [2.364, 5.38, 17.522], [1.25, 9.232, 19.491], [5.187, 2.172, 23.586], [9.277, 8.981, 19.832], [10.478, 7.412, 21.646], [5.227, 7.417, 21.625], [1.338, 5.388, 19.363], [4.003, 2.136, 20.061], [9.069, 5.668, 22.13], [0.97, 0.367, 17.575], [9.069, 2.168, 22.13], [1.237, 7.413, 23.224], [7.954, 7.42, 21.834], [6.477, 0.421, 23.217], [5.186, 9.17, 23.582], [2.423, 9.164, 17.569], [1.238, 3.912, 23.224], [2.698, 0.413, 21.824], [5.226, 3.916, 21.629], [3.426, 0.341, 18.202], [6.226, 0.604, 14.718], [4.41, 5.71, 19.905], [6.479, 3.919, 23.217], [6.472, 9.392, 19.643], [9.625, 7.358, 17.697], [7.626, 5.67, 23.647], [9.286, 2.303, 20.053], [2.701, 3.916, 21.827], [10.442, 9.169, 23.602], [7.906, 9.239, 18.177], [6.528, 7.534, 15.612], [2.388, 2.162, 23.642], [9.492, 7.43, 14.858], [6.479, 7.42, 23.214], [6.991, 7.274, 18.44], [9.814, 4.296, 14.064], [5.278, 7.628, 19.551], [8.178, 5.714, 18.259], [4.286, 1.739, 16.192], [3.818, 2.165, 22.11], [7.629, 2.172, 23.652], [7.95, 0.422, 21.836], [5.055, 3.77, 19.491], [7.626, 9.172, 23.648], [3.817, 5.668, 22.11], [5.072, 0.381, 19.435], [2.698, 7.415, 21.823], [9.068, 9.171, 22.128], [6.369, 2.003, 19.356], [0.511, 7.357, 12.181], [3.624, 3.804, 18.004], [5.225, 0.418, 21.629], [10.446, 2.162, 23.598], [10.477, 0.409, 21.643], [10.838, 7.42, 19.522], [7.934, 2.381, 18.186], [1.317, 2.118, 19.319], [2.031, 1.921, 13.72], [8.693, 9.597, 16.372], [6.08, 10.529, 17.399], [10.031, 8.823, 13.005], [3.665, 5.879, 15.836], [10.243, 0.259, 15.962], [1.651, 1.315, 15.502], [10.36, 10.119, 11.496], [7.215, 6.214, 13.416], [2.551, 3.664, 14.315], [10.049, 4.04, 16.005], [7.896, 6.646, 15.056], [3.431, 5.146, 14.187], [6.842, 1.677, 13.242], [4.65, 7.668, 15.902], [8.361, 5.374, 16.184], [9.398, 3.951, 18.021], [4.284, 7.821, 17.832], [8.825, 0.567, 18.435], [4.926, 4.92, 13.367], [3.426, 9.129, 15.738], [1.303, 3.679, 17.04]]}, "run_times": ["melt and quench of 2 cells with the learned potential PET-MAD, 64 runs (167 atoms): 3,048 to 6,376 s each on 4 vCPUs (AMD EPYC, Intel Xeon).", "r²SCAN relaxation, 128 runs (167 atoms): 121 to 1,069 s each on 16 vCPUs (AMD EPYC, Intel Xeon).", "HSE06 single point, 2 runs (167 atoms): 649 to 962 s each on 16 vCPUs (Intel Xeon)."]}